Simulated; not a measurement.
{"formula": "Zr3Cu2Zn", "space_group": "P4/mmm", "property": "Bader charges", "method": {"name": "r²SCAN, with Bader's analysis of the density", "program": "our DFT code", "known_error": "In our tests on over 100 crystals, our DFT code's and VASP's mean charges of an element differed by 0.01 e in the median, and by about 0.3 e at most, in perchlorates, where our DFT code's match a calculation with all the electrons."}, "notes": ["A Bader charge is not an oxidation state: in a salt it's usually smaller, and in an alloy it also counts how the atoms share the space.", "Our own script averages the atoms' charges, and gives any maximum of the density on a bond between two like atoms of a non-metal or metalloid to those atoms.", "Electrons between the atoms, as in an electride, count as an atom's unless the density has a maximum there.", "The remaining notes are on the crystal's structure and ground state.", "r²SCAN can give a metal moments that are too large, or that the real one lacks, and can choose the wrong order."], "caution": "The crystal's structure or ground state is in some doubt; see the notes after the results.", "structure": {"cell": {"a": 3.269, "c": 9.925}, "sites": [["Zr", "1a", 0, 0, 0], ["Zr", "2g", 0, 0, 0.3278], ["Cu", "2h", 0.5, 0.5, 0.1693], ["Zn", "1d", 0.5, 0.5, 0.5]], "relaxed_in": "r²SCAN", "starting_structure": "a calculated one from the Alexandria database"}, "values": {"mean_charges_e": {"Zr": 1.2, "Cu": -1.26, "Zn": -1.08}, "mean_basin_volumes_Å3": {"Zr": 16.2, "Cu": 19.0, "Zn": 19.5}}, "ground_state": {"method": "r²SCAN", "program": "our DFT code", "energy_above_hull_meV_per_atom": 43, "magnetic_order": "ferromagnetic", "kind_of_order_is_decided_in_this_method": false}, "notes_on_the_results": {"notes": ["The remaining notes are on the crystal's structure and ground state.", "The magnetic order is undecided, since the lowest states are too close to rank with confidence."]}, "run_times": {"this_property": ["Our DFT code, r²SCAN single point with Bader charges (6 atoms, 968 k-points, spin-polarised): 33 s on 4 vCPUs (AMD EPYC)."]}}